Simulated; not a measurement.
{"step": "CH3CH2OH* → CH3CH2O* + H*", "face": "Ir(111)", "about": "Part of a network of reactions for the thermal atomic layer deposition of Ir on itself. The slab was cut from the crystal at rev-vdW-DF2's lattice (a = 3.859 Å), and is 11.1 Å thick, with its lowest 67% of atoms held. In rev-vdW-DF2's tests of this slab with Cl, CO and an adatom, a finer k-mesh than the energies' moved an energy of adsorption by up to 0.02 eV (1.0%), a wider cell (where the site was the same) by 0.05 eV (2.3%), and more held layers by 0.06 eV (2.9%), where the percentages are of those energies' mean size.", "method": "Plane-wave PAW DFT in our DFT code. rev-vdW-DF2 made the structures and vibrations, from starts that learned potentials proposed, and r²SCAN+rVV10, optB88-vdW and RPBE are single points on those structures. optB88-vdW is close kin to rev-vdW-DF2, so their agreement shows little, and RPBE has no dispersion, so it binds large fragments too weakly. A star marks what is adsorbed. Each fragment is alone in its cell on a clean face, where a film that grows is crowded and rough. Energies are electronic, with no zero-point energy unless they say so. The slab is Ir96, with its lowest 64 atoms held, in a cell of 1.03 nm² by 30 Å, with a dipole correction. Its k-mesh is 2×2 shifted for structures and 3×3 shifted for energies, which are extrapolated from a Gaussian smearing of 0.2 eV. Each energy had a search for lower electronic states. rev-vdW-DF2's also tested for a magnet, and the other methods have spin only where it found one. Wavenumbers are with the slab held still, so by the reduced mass the stretch of a bond to one of its atoms is too low, by up to about half where that atom is much the lighter. Reactants and products are each at their lowest found, and apart, from runs that aren't among those timed here. Free molecules and solids were relaxed in rev-vdW-DF2 too, in cells and meshes of their own, and each method has one cutoff for them and the slab. Atoms count as bonded within 1.22 times the sum of their covalent radii plus 0.1 Å, and hollows of different stacking aren't told apart.", "search": "The learned potential PET-MAD began 18 scans and 40 guesses with the bonds half made, and refined the lowest, which it also tried at 24 other places. Another learned potential climbed from 32 copies of the lowest tops. DFT tried 4 of the lowest paths, and a lower one may exist. Moves between sites and conformers are taken to be faster than the step. One calculator jumped between all these structures, which is the likely cause of any warning on its trajectory's energy.", "known_errors": ["Against 15 barriers of small molecules on Ru, Rh, Ir and NiAl, derived from measurements (three are those of functionals that match molecular beams, one of them RPBE), the mean absolute error was 0.41 eV (46% of the mean size) in rev-vdW-DF2, 0.50 (55%) in r²SCAN+rVV10, 0.35 (39%) in optB88-vdW and 0.16 (18%) in RPBE. On average rev-vdW-DF2 put the 7 from the gas 0.56 eV (77%) too low, the 5 splittings on the surface 0.29 eV (31%) too low and the 3 recombinations 0.28 eV (22%) too high. In rev-vdW-DF2, 29 differences between them of over 0.2 eV (0.87 on average) were 58% off, and 86% had the right sign. So rev-vdW-DF2 missed our pass mark (0.2 eV and 25%, with differences under 50% off and 85% right in sign). RPBE met it. Trends between faces are barely tested. No measured case had a halogen, a precursor or a large ligand, or was on Mo or a silicide.", "A random 162 steps were searched again on PET-MAD alone, about three times as hard and from another seed. In rev-vdW-DF2 its top was over 0.1 eV lower (about 14% of a typical barrier) in 24, and that much higher in 11. Only 10 of the lower ones were converged saddles that lead to the products, and those were at most 0.5 eV lower.", "As a test of the program alone, VASP made r²SCAN+rVV10 single points on the same structures for 1099 steps of smaller fragments without spin. Its barriers differed from our DFT code's by a mean 0.004 eV (0.6% of their mean size), and by at most 0.03."], "outcome": "The top is a saddle that was converged on DFT's forces, with a negative curvature along its mode. DFT relaxations from its two sides gave the structures before and after it. Those could stop at 0.05 eV/Å, so either may be a shelf and no true minimum.", "top_above_the_reactants_eV": {"rev-vdW-DF2": 0.71, "r²SCAN+rVV10": 0.77, "optB88-vdW": 0.75, "RPBE": 0.74, "range": "0.06 eV, 8% of their mean size (0.06 eV without RPBE)"}, "top_above_the_free_molecule_eV": {"rev-vdW-DF2": -0.08, "r²SCAN+rVV10": -0.23, "optB88-vdW": -0.08, "RPBE": 0.78, "range": "1.01 eV, 345% of their mean size (0.15 eV without RPBE)", "signs": "differ, but only by RPBE's"}, "reaction_energy_eV": {"rev-vdW-DF2": 0.1, "r²SCAN+rVV10": 0.02, "optB88-vdW": 0.11, "RPBE": 0.3, "range": "0.28 eV, 211% of their mean size (0.09 eV without RPBE)", "signs": "too near zero to tell"}, "rates": {"about": "By transition-state theory, at kT/h over the highest in free energy of the top and the two sides, with no tunnelling, diffusion or count of equivalent paths. Where two fragments meet, a constant is per site, and is to be multiplied by both coverages. The adsorbate's atoms vibrate harmonically on a rigid slab, with imaginary modes and those under 50 cm⁻¹ raised to that, which understates the entropy of what is loosely bound.", "°C": [200, 300, 400], "forward": {"rev-vdW-DF2_zero_point_change_to_the_top_eV": -0.2, "rev-vdW-DF2_prefactor_over_the_top_at_300_°C_per_s": "2.5e+12", "log10_rate_constant_per_s": {"rev-vdW-DF2": [7.0, 7.9, 8.6], "r²SCAN+rVV10": [6.2, 7.3, 8.1], "optB88-vdW": [6.5, 7.6, 8.3], "RPBE": [6.6, 7.6, 8.4], "range": [0.8, 0.6, 0.5], "range_without_RPBE": [0.8, 0.6, 0.5]}}, "backward": {"rev-vdW-DF2_zero_point_change_to_the_top_eV": -0.09, "rev-vdW-DF2_prefactor_over_the_top_at_300_°C_per_s": "5.2e+12", "log10_rate_constant_per_s": {"rev-vdW-DF2": [7.2, 8.1, 8.8], "r²SCAN+rVV10": [5.6, 6.9, 7.8], "optB88-vdW": [6.9, 7.9, 8.6], "RPBE": [8.9, 9.6, 10.1], "range": [3.3, 2.7, 2.3], "range_without_RPBE": [1.6, 1.2, 1.0]}}, "from_the_gas": {"about": "Of an ideal gas that is trapped at every collision, and then either leaves or takes this step, on 15 sites a nm².", "collisions_per_site_and_s_at_10_Pa": [12000.0, 11000.0, 10000.0], "log10_chance_per_collision": {"rev-vdW-DF2": [-1.9, -2.2, -2.4], "r²SCAN+rVV10": [-0.5, -1.0, -1.3], "optB88-vdW": [-1.9, -2.2, -2.4], "RPBE": [-11.0, -9.7, -8.8], "range": [10.5, 8.7, 7.5], "range_without_RPBE": [1.4, 1.2, 1.1]}}}, "in_rev-vdW-DF2": {"apart": {"CH3CH2OH*": "O to 1 Ir", "CH3CH2O*": "O to 3 Ir", "H*": "H to 1 Ir"}, "along_the_path": {"before": {"eV_against_the_top_on_the_structures_mesh": -0.69, "parting_O8–H9_Å": 0.98, "bonded": "O to 1 Ir"}, "top": {"eV_against_the_top_on_the_structures_mesh": 0.0, "parting_O8–H9_Å": 1.45, "bonded": "O to 1 Ir; H to 1 Ir"}, "after": {"eV_against_the_top_on_the_structures_mesh": -0.48, "parting_O8–H9_Å": 2.8, "bonded": "O to 1 Ir; H to 1 Ir"}}, "at_the_top": {"bonds_to_the_slab_Å": {"O8–Ir(s)": [2.08], "H9–Ir(s)": [1.75]}, "own_bonds_Å": {"C1–H2": 1.1, "C1–H3": 1.1, "C1–H4": 1.1, "C1–C5": 1.51, "C5–H6": 1.13, "C5–H7": 1.1, "C5–O8": 1.42}, "bader_charge_e": -0.15, "bader_charges_e": {"C1": 0.03, "H2": 0.01, "H3": 0.02, "H4": 0.01, "C5": 0.48, "H6": -0.01, "H7": 0.02, "O8": -0.92, "H9": 0.2}, "work_function_eV": {"clean": 5.75, "with_it": 5.23}, "d_band_centre_of_the_bonded_atoms_when_clean_eV": -2.13, "largest_move_of_a_slab_atom_Å": 0.08, "wavenumbers_cm-1": "942i 33 62 140 204 225 257 301 539 738 796 871 988 1072 1105 1132 1229 1304 1351 1388 1426 1444 2596 2915 2952 3024 3027", "structure_Å": "C1 0.00 0.00 4.23; H2 0.78 0.50 4.82; H3 -0.96 0.09 4.75; H4 0.26 -1.07 4.14; C5 -0.09 0.64 2.85; H6 0.89 0.55 2.31; H7 -0.32 1.72 2.90; O8 -1.10 -0.02 2.09; H9 -0.51 -1.21 1.53; Ir(s) -1.29 0.46 0.08; Ir(s) 0.09 -1.94 0.06"}}, "notes": ["No barrier was sought between the gas and its adsorbed state."], "run_times": ["a search for a fragment's poses with the learned potential PET-MAD (105 atoms): 680 s on 16 vCPUs (AMD EPYC).", "a search for a step's saddles with the learned potential PET-MAD (105 atoms): 689 s on 16 vCPUs (AMD EPYC).", "rev-vdW-DF2 search for a saddle and its ends in our DFT code, with the learned potential PET-MAD choosing the steps, 2 runs (105 atoms): 881 to 1,779 s each on 16 vCPUs (AMD EPYC).", "rev-vdW-DF2 relaxation of a slab in our DFT code (96 atoms): 58 s on 16 vCPUs (AMD EPYC).", "rev-vdW-DF2 single point on a slab in our DFT code, with a search for lower electronic states, 3 runs (96 to 105 atoms): 37 to 1,001 s each on 16 vCPUs (AMD EPYC).", "r²SCAN+rVV10 single point on a slab in our DFT code, with a search for lower electronic states, 2 runs (96 to 105 atoms): 276 to 397 s each on 16 vCPUs (AMD EPYC).", "optB88-vdW single point on a slab in our DFT code, with a search for lower electronic states, 2 runs (96 to 105 atoms): 70 to 118 s each on 16 vCPUs (AMD EPYC).", "RPBE single point on a slab in our DFT code, with a search for lower electronic states, 2 runs (96 to 105 atoms): 52 to 97 s each on 16 vCPUs (AMD EPYC).", "searches for saddles and their ends with a learned potential, and not DFT (105 atoms): 17 s on one shared H100.", "rev-vdW-DF2 force constants of an adsorbate by finite differences in our DFT code, 2 runs (105 atoms): 1,029 to 1,218 s each on 16 vCPUs (AMD EPYC)."]}